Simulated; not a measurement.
{"formula": "LaYTeS", "space_group": "R3m", "property": "Bader charges", "method": {"name": "r²SCAN+rVV10, with Bader's analysis of the density", "program": "our DFT code", "known_error": "In our tests on over 100 crystals, our DFT code's and VASP's mean charges of an element differed by 0.01 e in the median, and by about 0.3 e at most, in perchlorates, where our DFT code's match a calculation with all the electrons."}, "notes": ["A Bader charge is not an oxidation state: in a salt it's usually smaller, and in an alloy it also counts how the atoms share the space.", "Our own script averages the atoms' charges, and gives any maximum of the density on a bond between two like atoms of a non-metal or metalloid to those atoms.", "Electrons between the atoms, as in an electride, count as an atom's unless the density has a maximum there.", "The values leave out spin–orbit coupling."], "structure": {"cell": {"a": 4.109, "c": 22.176}, "sites": [["La", "3a", 0, 0, 0], ["Y", "3a", 0, 0, 0.194], ["Te", "3a", 0, 0, 0.4346], ["S", "3a", 0, 0, 0.5935]], "relaxed_in": "r²SCAN+rVV10", "starting_structure": "a calculated one from the Alexandria database"}, "values": {"mean_charges_e": {"La": 1.47, "Y": 1.64, "Te": -1.34, "S": -1.77}, "mean_basin_volumes_Å3": {"La": 23.3, "Y": 17.6, "Te": 39.1, "S": 28.1}}, "ground_state": {"method": "r²SCAN+rVV10", "program": "our DFT code", "energy_above_hull_meV_per_atom": 53, "magnetic_order": "none"}, "run_times": {"this_property": ["Our DFT code, r²SCAN+rVV10 single point with Bader charges (4 atoms, 2,048 k-points): 35 s on 4 vCPUs (AMD EPYC)."]}}